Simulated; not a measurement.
{"formula": "CaIrPd", "space_group": "Imma", "property": "plasma frequency and Fermi velocity", "method": {"name": "r²SCAN", "program": "The DFT code and BoltzTraP2 26.3.1", "known_error": "In our tests on 28 metals, its plasma frequencies missed the measured ones by 13% in the median and were mostly too high, most of all in the magnets Fe and FeSn, at 1.7 and 2.6 times the measured."}, "notes": ["BoltzTraP2 interpolated the bands from 298 irreducible k-points. The sums over the Fermi surface are at 300 K, without spin–orbit coupling. The plasma frequency is Drude's, unscreened. All electrons are taken to have one mean free path λ, which isn't calculated. Correlations that make electrons heavier are left out."], "structure": {"cell": {"a": 5.135, "b": 5.422, "c": 7.847}, "sites": [["Ca", "4e", 0, 0.25, 0.6197], ["Ir", "4c", 0.25, 0.25, 0.25], ["Pd", "4a", 0, 0, 0]], "relaxed_in": "r²SCAN", "starting_structure": "a calculated one from the Alexandria database"}, "values": {"plasma_frequency_eV": 4.41, "rms_fermi_velocity_1e5_m_per_s": 5.38, "resistivity_times_mean_free_path_1e-16_ohm_m2": 14.6, "lowest_plasma_frequency_eV": 3.27, "highest_plasma_frequency_eV": 5.92, "resistivity_times_mean_free_path_along_best_axis_1e-16_ohm_m2": 8.39, "resistivity_times_mean_free_path_along_worst_axis_1e-16_ohm_m2": 23.8}, "ground_state": {"method": "r²SCAN", "program": "dft", "energy_above_hull_meV_per_atom": 48, "magnetic_order": "none"}, "notes_on_the_results": {"notes": ["The plasma frequency is 5.92 eV along a, 3.56 along c and 3.27 along b, with a root mean square of 4.41. On their own k-mesh, these sums have 0.47 states per eV and atom at the Fermi level.", "The resistivity times λ is 8.39 × 10⁻¹⁶ Ω m² along a, 22.3 along c and 23.8 along b, with a harmonic mean of 14.6."]}, "run_times": {"this_property": ["r²SCAN single point with band energies (6 atoms, 384 k-points, bands at 125 k-points): 9 s on 4 vCPUs (AMD EPYC).", "r²SCAN single point with band energies, 2 runs (6 atoms, 384 k-points): 11 s (bands at 320 k-points) and 12 s (bands at 298 k-points) on 16 vCPUs.", "BoltzTraP2, band interpolation and Boltzmann transport, 2 runs (6 atoms, 7 bands): 6 s (125 irreducible k-points) and 8 s (298 irreducible k-points) on 4 vCPUs (AMD EPYC).", "Together these used 7.7 vCPU-minutes."]}}